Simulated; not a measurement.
{"formula": "Ni3ZnN", "space_group": "Pm-3m", "property": "plasma frequency and Fermi velocity", "method": {"name": "r²SCAN", "program": "The DFT code and BoltzTraP2 26.3.1", "known_error": "In our tests on 28 metals, its plasma frequencies missed the measured ones by 13% in the median and were mostly too high, most of all in the magnets Fe and FeSn, at 1.7 and 2.6 times the measured."}, "notes": ["BoltzTraP2 interpolated the bands from 146 irreducible k-points. The sums over the Fermi surface are at 300 K, without spin–orbit coupling. The plasma frequency is Drude's, unscreened. All electrons are taken to have one mean free path λ, which isn't calculated. Correlations that make electrons heavier are left out."], "structure": {"cell": {"a": 3.725}, "sites": [["Ni", "3c", 0, 0.5, 0.5], ["Zn", "1a", 0, 0, 0], ["N", "1b", 0.5, 0.5, 0.5]], "relaxed_in": "r²SCAN", "starting_structure": "a calculated one from the Materials Project"}, "values": {"plasma_frequency_eV": 3.74, "rms_fermi_velocity_1e5_m_per_s": 3.47, "resistivity_times_mean_free_path_1e-16_ohm_m2": 12.8}, "ground_state": {"method": "r²SCAN", "program": "dft", "energy_above_hull_meV_per_atom": 0, "magnetic_order": "none"}, "notes_on_the_results": {"notes": ["On their own k-mesh, these sums have 0.46 states per eV and atom at the Fermi level."]}, "run_times": {"this_property": ["r²SCAN single point with band energies, 3 runs (5 atoms, 864 k-points): from 8 s (bands at 60 k-points) to 17 s (bands at 320 k-points) on 4 vCPUs (AMD EPYC), summing to 33 s.", "BoltzTraP2, band interpolation and Boltzmann transport, 2 runs (5 atoms, 4 bands): 3 s (60 irreducible k-points) and 5 s (146 irreducible k-points) on 4 vCPUs (AMD EPYC).", "Together these used 2.7 vCPU-minutes."]}}